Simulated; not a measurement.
{"formula": "Sn2P", "space_group": "Cmcm", "property": "orbital make-up of the electronic states", "method": {"name": "r²SCAN, with Löwdin's projections of the states", "program": "our DFT code", "known_error": "In our tests on 61 crystals, our DFT code and VASP agreed within 0.05 eV on a centre and 1 point on a share nine times in ten, but another choice of orbitals often changes a share by 10 to 60% of itself, and typically moves a centre by 0.1 eV, or by 0.3 for an early metal's d and 0.7 for a metal's p."}, "notes": ["Our DFT code projects the states on free atoms' orbitals, made orthogonal by Löwdin's method, and our own script averages over energy, so counts and shares are approximate.", "A shell's centre is the mean energy of the middle 80% of its filled states, over all its element's atoms, and its marks are the means around their 10% and 90% points. Its count includes its share of the bonds, so a formally empty shell has one too.", "Energies are from the Fermi level, and states are counted down to −17 eV. A shell may have gaps between its marks, so its centre is a mean and needn't be a level. Weight in a distant band can pull a mark far out, and the centre too.", "Densities of states are of both spins, and are converged to about 5%, except beside narrow peaks and in dips. Those at the Fermi level are averaged over about 0.1 eV, so beside a steep edge they take in its tail.", "The rest of the states lies in shells that aren't named, such as most elements' outer s, or in no orbital, as between the atoms.", "These states are calculated without spin–orbit coupling, which would split Sn 5p.", "The remaining notes are on the crystal's structure and ground state.", "r²SCAN puts grey tin, the reference for Sn, about 0.1 eV per atom too far below white tin, the metal (against the real difference in Mehl et al., arXiv:2010.07168). So a metal's formation energy can be about 0.1 eV too high for each Sn atom, as our fit to measured intermetallics also finds, with a wide scatter. That changes its energy above the hull only where elemental Sn is a competing phase."], "structure": {"cell": {"a": 3.857, "b": 12.878, "c": 5.853}, "sites": [["Sn", "4c", 0, 0.0247, 0.25], ["Sn", "4c", 0, 0.3239, 0.25], ["P", "4c", 0, 0.6745, 0.25]], "relaxed_in": "r²SCAN", "starting_structure": "a calculated one from the Alexandria database"}, "values": {"filled_shells": {"Sn 5s": {"electrons_per_atom": 1.6, "centre_eV": -6.84, "lower_mark_eV": -10.7, "upper_mark_eV": -1.9}, "Sn 5p": {"electrons_per_atom": 2.2, "centre_eV": -3.93, "lower_mark_eV": null, "upper_mark_eV": -0.8}, "P 3p": {"electrons_per_atom": 3.7, "centre_eV": -3.6, "lower_mark_eV": -7.7, "upper_mark_eV": -1.1}}, "states_at_the_fermi_level_per_eV_per_atom": 0.31, "mean_states_per_eV_per_atom_in_ranges_from_the_fermi_level": {"−1.5 to 0 eV": 0.4, "−0.3 to 0 eV": 0.3, "0 to 0.3 eV": 0.33, "0 to 1.5 eV": 0.42}, "shares_at_the_fermi_level_percent": {"Sn 5p": 60, "Sn 5s": 16, "P 3p": 16, "the rest": 8}, "states_at_the_fermi_level_per_eV_per_atom_of_its_element": {"Sn 5s": 0.074, "Sn 5p": 0.27, "P 3p": 0.15}}, "ground_state": {"method": "r²SCAN", "program": "our DFT code", "energy_above_hull_meV_per_atom": 105, "magnetic_order": "none"}, "notes_on_the_results": {"notes": ["Part of Sn 5p lies far down, among the s bands, which pull its lower mark down to −10.2 eV, so that isn't given as a value.", "Within 1.5 eV of the Fermi level the density of states, per eV and atom and averaged over about 0.1 eV, is highest (0.49) at +0.95 eV. Within 1.5 eV of the Fermi level it is lowest (0.29) at −0.30 eV."]}, "run_times": {"this_property": ["Our DFT code, r²SCAN single point with density of states (6 atoms, 600 k-points, 3,564-point k-mesh for the density of states): 20 s on 16 vCPUs (AMD EPYC)."]}}